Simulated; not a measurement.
{"formula": "ScAlV2O6", "space_group": "P1", "property": "lattice thermal conductivity", "of": {"temperature_K": 300}, "method": {"name": "the phonons' Boltzmann equation with three-phonon, four-phonon and isotope scattering but none by spins, and wave-like tunnelling between branches, on forces from r²SCAN+U", "program": "The DFT code, phono3py 4.13 and FourPhonon 1.3, with our own scripts for the force constants", "known_error": "Our test against measurement left out runs that failed such a check."}, "notes": ["The forces are those of the ferromagnetic state that was calculated, at 0 K. Heat that the spins carry is left out, and so is their scattering of phonons. That scattering would lower the lattice's part, above all where the spins are disordered. In our test at 300 K, MnF₂, MnO and MnTe, and NiO and Fe₂O₃ with a U, came out at 0.7 to 1.4 times their measured conductivities, but Cr₂O₃ at 3.4 times.", "The crystal is taken as perfectly ordered, and any mixing of its elements on one kind of site, as in a solid solution, would usually lower the conductivity, and greatly if their masses differ widely.", "An element's sites are numbered in the order in which the structure lists them.", "Wavevectors q are in the reciprocal axes of the conventional cell.", "The remaining notes are on the crystal's structure and ground state.", "In our tests on oxides, the gap in r²SCAN with a U missed measured ones by 0.5 eV on average, and was about as often too wide as too narrow.", "r²SCAN+U can choose the wrong magnetic order, or give one to a crystal that really has none.", "With a U, an order of the d orbitals can distort a crystal far more than it really does."], "caution": "Some of these results are doubtful; see the notes after them.", "structure": {"cell": {"a": 5.037, "b": 5.049, "c": 5.399, "alpha": 63.01, "beta": 62.3, "gamma": 60.69}, "sites": [["Sc", "1a", 0, 0, 0], ["Al", "1a", 0.5159, 0.5048, 0.4778], ["V", "1a", 0.2099, 0.1982, 0.3827], ["V", "1a", 0.718, 0.703, 0.8681], ["O", "1a", 0.1291, 0.4219, 0.6693], ["O", "1a", 0.3244, 0.9002, 0.1849], ["O", "1a", 0.4289, 0.7839, 0.6702], ["O", "1a", 0.5937, 0.3142, 0.1909], ["O", "1a", 0.7968, 0.1314, 0.6624], ["O", "1a", 0.8997, 0.5985, 0.1836]], "relaxed_in": "r²SCAN+U (U = 1 eV on V)", "starting_structure": "a calculated one from the Alexandria database"}, "values": {"conductivity_W_per_m_K": null}, "ground_state": {"method": "r²SCAN+U", "program": "dft", "energy_above_hull_meV_per_atom": 51, "magnetic_order": "ferromagnetic"}, "notes_on_the_results": {"notes": ["The conductivity isn't settled, since the fitted force constants miss the cubic forces by 30.9%, where the limit is 25%. That is a failure of the fit, which in a magnet or a metal can come of the electrons changing their state as the atoms move.", "The solution itself came to 11.6 W/(m K), as a mean over directions. That and the figures below may be far off, and count as no values. The force constants were fitted to the forces in 142 randomly displaced supercells, with Born charges found by perturbation theory with PBEsol+U, on the crystal as relaxed in that, with a U of 2.4 eV on V.", "By direction, the solution came to 11.7 W/(m K) along a, 11.2 along b and 12.1 along c, and its principal values are 10.6, 11.9 and 12.3. The lowest lies 34° from the normal to a and c.", "The heat capacity is 3.00 MJ/(m³ K). In displacements as large as classical thermal motion's, the cubic forces are 15% of the harmonic ones. The strongest bonds set that figure, which says little of a loosely held atom. Over all the modes, most of which carry little heat, the phonons' widths are on average 1.5% of their frequencies. Four-phonon collisions make 3% of the scattering of those that carry the heat.", "Half of the heat is carried by phonons below 98 cm⁻¹, and nine tenths below 226, in a spectrum that reaches 712. Half is carried by free paths of over 51 nm, in modes that hold 0.66% of the heat capacity. Half is carried by phonons that are faster than 4.6 km/s, and half by those that live longer than 9.1 ps. These medians follow whichever modes still carry the heat, so more scattering can raise them.", "By frequency, in steps of 50 cm⁻¹ from zero, the shares of the heat are 15, 36, 27, 10, 4 and 3%, with 5% above 300. By branch, counted from the lowest at each wavevector, the first 6 carry 22, 33, 31, 2, 2 and 2%, and the other 24 together 8%.", "These are the 8 modes with the largest shares of the heat on this mesh of 1,089 wavevectors, each with its number of equivalent wavevectors, its frequency, speed and lifetime, and their joint share: branch 3 at q = (0, 0, 1/9), ×2, 70 cm⁻¹, 8.5 km/s, 39 ps, 3.5%; branch 3 at q = (1/11, 0, 0), ×2, 68 cm⁻¹, 9.2 km/s, 34 ps, 3.3%; branch 3 at q = (0, 1/11, 0), ×2, 64 cm⁻¹, 8.7 km/s, 30 ps, 2.6%; branch 3 at q = (1/11, 1/11, 1/9), ×2, 71 cm⁻¹, 8.8 km/s, 24 ps, 2.3%; branch 2 at q = (1/11, 0, 1/9), ×2, 43 cm⁻¹, 4.9 km/s, 62 ps, 1.7%; branch 1 at q = (0, 1/11, 1/9), ×2, 43 cm⁻¹, 4.9 km/s, 51 ps, 1.4%; branch 2 at q = (1/11, 1/11, 0), ×2, 39 cm⁻¹, 4.8 km/s, 50 ps, 1.3%; branch 1 at q = (1/11, 1/11, 0), ×2, 36 cm⁻¹, 4.7 km/s, 54 ps, 1.3%. The modes nearest Γ also stand for the longer waves that the mesh misses, so their shares, and those of the lowest frequencies, depend on the mesh.", "It would be 3% higher without four-phonon scattering, the same with one isotope of each element, and the same by relaxation times, which treat every collision as resisting the flow. Tunnelling between modes gives 4% of it, or 0.42 W/(m K), which is left out of the shares of the heat above. Our own correction for the longest sound waves, which phono3py's mesh samples poorly, gives 15% of the conductivity. In grains of 100 nm, whose walls scatter every phonon, it is 7.20 W/(m K), or 62% as much. That includes 0.42 W/(m K) of tunnelling, which was calculated again with the walls' scattering added to the modes' widths. Of the heat in those grains, tunnelling aside, half is carried below 124 cm⁻¹ and nine tenths below 278, and the lowest three branches carry 78%. With tunnelling, the conductivity within such a grain is 7.30 W/(m K) along a, 6.99 along b and 7.49 along c. Tunnelling isn't calculated again for the mean values without four-phonon scattering and with one isotope of each element, but is held at 0.42 W/(m K).", "By the fitted force constants, the lowest optical mode at Γ is 220 cm⁻¹, with 48% of its kinetic energy on V (33% on V2 and 15% on V1) and 38% on Sc; and the lowest mode of the waves that double the cell, at q = (0, 0, 1/2), is 141 cm⁻¹, moving the atoms mostly along b, with 37% of its kinetic energy on V (32% on V1), 28% on O and 25% on Sc. A mode can be low because its atoms are heavy, so these shares needn't show which atom is held most loosely.", "A separate calculation of its harmonic spectrum, by frozen waves, found no imaginary mode at its own wavevectors.", "The remaining notes are on the crystal's structure and ground state.", "The crystal's relaxation began in space group R3 with 10 atoms in the primitive cell, and didn't keep that symmetry."]}, "run_times": {"this_property": ["Drawing of randomly displaced supercells: 4 s on 4 vCPUs (AMD EPYC).", "r²SCAN+U single point, 146 runs (spin-polarised): from 22 s (60 atoms, 2×2×2 k-mesh) to 4.5 min (100 atoms, 8 k-points) on 16 vCPUs, summing to 3.6 h.", "PBEsol+U single point, 4 runs (20 atoms, spin-polarised): from 13 s (32 k-points, light settings) to 37 s (60 k-points) on 4 vCPUs (AMD EPYC), summing to 92 s.", "PBEsol+U single point, 2 runs (spin-polarised): 15 s (10 atoms, 448 k-points) and 38 s (20 atoms, 210 k-points) on 16 vCPUs (AMD EPYC).", "PBEsol+U search for the lowest filling of the orbitals, 2 runs (20 atoms, 18 k-points, spin-polarised, light settings): 19 s to 1.8 min each on 4 vCPUs (AMD EPYC).", "PBEsol+U relaxation (20 atoms, 60 k-points, spin-polarised, 7 steps): 34 s on 16 vCPUs (AMD EPYC).", "PBEsol+U single point with band energies, 3 runs (10 atoms, 448 k-points, spin-polarised): from 14 s (bands at 15 k-points) to 24 s (bands at 263 k-points) on 16 vCPUs (AMD EPYC), summing to 55 s.", "PBEsol+U DFPT permittivity and Born charges with their ground state (10 atoms, 6×6×6 k-mesh, further k-points of its own for the field's response, spin-polarised): 2.2 min on 16 vCPUs (AMD EPYC).", "phono3py and FourPhonon, phonon Boltzmann transport with three-phonon scattering and randomly sampled four-phonon processes, after a fit of force constants to given forces (10 atoms, 1,089 three-phonon q-points): 18 min on 16 vCPUs (Intel Xeon).", "Together these used 65 vCPU-hours."]}}